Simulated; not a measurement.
{"formula": "ScAl3N4", "space_group": "Cm", "property": "point defect", "of": {"defect": "Al on N's site", "site": ["N", "2a", 0.3007, 0, 0.2941]}, "method": {"name": "DD-RSH-CAM supercell at one k-point, with the atoms held where r²SCAN left them after a search in PBEsol, and corrected for its size", "program": "VASP 6.6.1, with our DFT code for the band gap and the permittivities, and pydefect 0.10.1 for the correction", "known_error": "This sort of defect wasn't checked systematically, but donors' levels deeper than 0.1 eV were 0.4 eV from measured ones on average, and anion vacancies' 0.2 eV."}, "notes": ["The remaining notes are on the crystal's structure and ground state.", "The gap in r²SCAN is typically 20 to 30% too narrow, by our tests."], "caution": "Some of these results are doubtful; see the notes after them.", "structure": {"cell": {"a": 11.564, "b": 3.205, "c": 5.596, "beta": 118.94}, "sites": [["Sc", "2a", 0, 0, 0], ["Al", "2a", 0.2402, 0, 0.8994], ["Al", "2a", 0.4946, 0, 0.4882], ["Al", "2a", 0.7479, 0, 0.4151], ["N", "2a", 0.052, 0, 0.6956], ["N", "2a", 0.3007, 0, 0.2941], ["N", "2a", 0.5628, 0, 0.2479], ["N", "2a", 0.7946, 0, 0.7943]], "relaxed_in": "r²SCAN", "starting_structure": "an ordered model of a disordered alloy, made by putting other elements into a structure from the Materials Project or the Crystallography Open Database and relaxing it with the learned potential PET-OMat"}, "values": {"host_band_gap_eV": 5.64, "stable_charges": [4, 0, -1, -2], "further_charges_may_be_stable": true, "transition_levels": [{"charges": "+4/0", "above_valence_band_eV": 3.44, "below_conduction_band_eV": 2.2}, {"charges": "0/-1", "above_valence_band_eV": 3.9, "below_conduction_band_eV": 1.74}, {"charges": "-1/-2", "above_valence_band_eV": 4.5, "below_conduction_band_eV": 1.14}]}, "ground_state": {"method": "r²SCAN", "program": "our DFT code", "energy_above_hull_meV_per_atom": 157, "magnetic_order": "none"}, "notes_on_the_results": {"notes": ["Charges from +4 to −2 were calculated, in a supercell of 72 atoms whose images lie 9.6 Å apart. There, at one mean-value k-point, away from Γ, VASP relaxed 23 defect structures with PBEsol, and then, with r²SCAN, the best at each charge that the defect held. A relaxation stops, often at its first step in the second functional, once it is predicted to gain under 4 meV more in the first or 8 meV in the second, and that gain is counted. One that runs out of steps may have up to 50 meV left. The size correction (after Kumagai and Oba) uses a static permittivity of 9.0 to 10.9 by axis. Of three sites it is on the one that is lowest at a charge of −2, by 1.66 and 3.12 eV in PBEsol. Its other charges were started only there, and on another site its levels may differ. Of the four sites that N has, only three were calculated.", "VASP then ran DD-RSH-CAM on seven of the defect's structures and on the perfect cell, with the atoms held. Those are the states that were stable in r²SCAN or might become so, and the hybrid hasn't tested any other charge. The valence-band top is the perfect cell's highest level, moved by r²SCAN's step from its k-point to the true top, and the gap of 5.6 eV is DD-RSH-CAM's by our DFT code. DD-RSH-CAM's share of exact exchange falls from 100% at short range to 21% at long range, which is the inverse of the crystal's electronic permittivity, and is half way between at 0.3 Å.", "As the Fermi level rises through the gap, the defect's charge seems to go from +4 to 0, then −1, then −2. (+4/0) lies 3.44 eV above the valence-band top and 2.20 eV below the conduction-band bottom. It takes more than one electron at once (negative U), and there the charge +3 lies 0.39 eV higher, +2 lies 0.51 eV higher and +1 lies 0.07 eV higher. (0/−1) lies 3.90 eV above the valence-band top and 1.74 eV below the conduction-band bottom. (−1/−2) lies 4.50 eV above the valence-band top and 1.14 eV below the conduction-band bottom.", "Counting from the valence-band top, the study from r²SCAN's energies, in HSE06's gap of 5.0 eV, has (+4/0) at 2.96 eV; (0/−1) at 3.43 eV; (−1/−2) at 4.07 eV. That puts (+4/0) 2.07 eV, (0/−1) 1.60 eV and (−1/−2) 0.96 eV below HSE06's conduction-band bottom.", "At a charge of −2, it has 4 Al at 2.34 to 2.45 Å and 1 Sc at 2.88 Å, where N had 4 Al at 1.96 Å and 1 Sc at 3.04 Å, and one Al atom has moved 0.7 Å away from the defect's site. At a charge of −1, with one unpaired electron and 72% of the atoms' spin on three Al and two N, it has 4 Al at 2.37 to 2.49 Å and 3 Sc at 3.05 to 3.38 Å, where N had 4 Al at 1.96 Å and 1 Sc at 3.04 Å, and lies 0.3 Å off the site, and one Al atom has moved 0.8 Å away from the defect's site. At a charge of 0, with two unpaired electrons, it has 4 Al at 2.40 to 2.58 Å and 3 Sc at 3.22 to 3.39 Å, where N had 4 Al at 1.96 Å and 1 Sc at 3.04 Å, and lies 0.4 Å off the site, and one Al atom has moved 1.0 Å away from the defect's site. At a charge of +4, it has 3 N at 2.00 Å, where N had 4 Al at 1.96 Å, and lies 1.5 Å off the site, and one Al atom has moved 1.5 Å away from the defect's site.", "No charge more positive than +4 was calculated, though it may reach one, so a level may be missing. Each charge's spin was chosen in PBEsol, at a k-point that splits degenerate levels, so a higher one may be the true one. Only the nearest neighbours are listed, so longer bonds may be left out.", "The study in r²SCAN has these doubts, which the hybrid hasn't tested. A separate search, for the crystal's doping limits, found this defect lower, with a formation energy at the valence-band top of −6.19 eV at a charge of +5, −0.81 eV at +2 and 2.61 eV at +1, though perhaps on another site. So a stable charge or a level may be missing or wrong here."]}, "run_times": {"this_property": ["Our DFT code, r²SCAN DFPT permittivity and Born charges with their ground state (8 atoms, 96 k-points, further k-points of its own for the field's response): 5 s on 16 vCPUs (AMD EPYC).", "Our DFT code, RPA@r²SCAN dielectric matrix at one q-point with its ground state (8 atoms, 6 k-points, 815 empty bands, 150 eV screening cutoff): 10 s on 4 vCPUs (AMD EPYC).", "Our DFT code, DD-RSH-CAM single point (8 atoms, 72 k-points): 18 s on 16 vCPUs (AMD EPYC).", "Our DFT code, DD-RSH-CAM's screened stand-in single point with band energies (8 atoms, 72 k-points, bands at 6 k-points): 22 s on 16 vCPUs (Intel Xeon).", "Our DFT code, r²SCAN single point (8 atoms, 96 k-points): 5 s on 4 vCPUs (AMD EPYC).", "Our DFT code, HSE06 single point with band energies (8 atoms, 72 k-points, bands at 6 k-points): 33 s on 16 vCPUs (AMD EPYC).", "Our DFT code, r²SCAN single point with band energies (8 atoms, 225 k-points, bands at 4 k-points): 9 s on 4 vCPUs (AMD EPYC).", "Our DFT code, r²SCAN DFPT Γ-point phonons, permittivity and Born charges with their ground state (8 atoms, 96 k-points, further k-points of its own for the field's response): 12 s on 16 vCPUs (AMD EPYC).", "pydefect, finite-size charge corrections, 30 runs: 2 to 4 s each on 4 vCPUs, summing to 74 s.", "Its runs, timed or not, include those on the perfect crystal, and the semilocal search for the defect's structures."]}}